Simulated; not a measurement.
{"formula": "C10H12N2O10S2Zn", "space_group": "P2_1/c", "property": "relaxed structure and formation energy", "method": {"name": "r²SCAN+rVV10", "program": "dft", "known_error": "On molecular and organic crystals with hydrogen in our tests, none with a Hubbard U, it put 14 formation energies 0.1 eV per atom below their measured enthalpies, and made volumes 5% too small, on average. Its competing phases and elements may have used any of our builds. Put on one zero, their energies agreed within 0.13 meV per atom in nine of ten, but about one magnetic run in fifty ended in another state."}, "notes": ["The hull is built from a list of measured and predicted phases of these elements, in the same method. Most of those were relaxed by a learned potential and then loosely by DFT, which in a few left the potential's cell as it was.", "The formation energy leaves out zero-point energy, which matters with so much hydrogen, and in our tests those of compounds rich in N–H bonds lay 0.06 to 0.19 eV per atom below their measured enthalpies.", "The cohesive energy is relative to free atoms, and not to free molecules.", "An organic compound can lie far above the hull and still keep, since its bonds change only over high barriers.", "The groups are judged by their atoms' distances, and leave out bonds to metals.", "A label such as H1 counts that element's sites, in the structure's order.", "The formation energy is relative to N₂ molecules, H₂ molecules, hcp Zn, graphite, O₂ molecules and orthorhombic S₈.", "Our list of phases has no other structure of this formula, so none was compared.", "In a crystal of molecules, the gap in r²SCAN+rVV10 was typically 35 to 45% narrower than by G₀W₀ in our tests."], "structure": {"cell": {"a": 4.82, "b": 20.76, "c": 7.235, "beta": 97.5}, "sites": [["N", "4e", 0.4799, 0.1869, 0.4896], ["H", "4e", 0.1955, 0.7351, 0.855], ["H", "4e", 0.1534, 0.1355, 0.3446], ["H", "4e", 0.2439, 0.5877, 0.3325], ["H", "4e", 0.2723, 0.0349, 0.5237], ["H", "4e", 0.398, 0.5226, 0.2969], ["H", "4e", 0.4072, 0.2291, 0.4276], ["Zn", "2a", 0, 0, 0], ["C", "4e", 0.223, 0.6359, 0.7691], ["C", "4e", 0.3015, 0.6891, 0.8754], ["C", "4e", 0.3281, 0.1324, 0.4545], ["C", "4e", 0.3747, 0.5766, 0.799], ["C", "4e", 0.3972, 0.0778, 0.5539], ["O", "4e", 0.1141, 0.665, 0.4211], ["O", "4e", 0.1961, 0.0882, 0.9567], ["O", "4e", 0.212, 0.5428, 0.296], ["O", "4e", 0.2096, 0.2009, 0.8665], ["O", "4e", 0.319, 0.5255, 0.7035], ["S", "4e", 0.0382, 0.1488, 0.9227]], "relaxed_in": "r²SCAN+rVV10", "before_relaxation": {"source": "a measured one from the Crystallography Open Database", "space_group": "P2_1/c", "cell": {"a": 4.926, "b": 20.953, "c": 7.444, "beta": 98.94}, "sites": [["N", "4e", 0.4939, 0.1915, 0.5136], ["H", "4e", 0.1947, 0.7297, 0.8236], ["H", "4e", 0.2002, 0.1385, 0.3755], ["H", "4e", 0.238, 0.5794, 0.318], ["H", "4e", 0.3103, 0.046, 0.5274], ["H", "4e", 0.366, 0.5233, 0.301], ["H", "4e", 0.419, 0.2258, 0.472], ["Zn", "2a", 0, 0, 0], ["C", "4e", 0.2151, 0.6381, 0.7526], ["C", "4e", 0.2922, 0.6921, 0.851], ["C", "4e", 0.3478, 0.1377, 0.47], ["C", "4e", 0.3641, 0.5796, 0.7902], ["C", "4e", 0.4124, 0.0826, 0.5613], ["O", "4e", 0.0974, 0.6635, 0.411], ["O", "4e", 0.1943, 0.0876, 0.9659], ["O", "4e", 0.212, 0.5401, 0.3004], ["O", "4e", 0.2182, 0.1992, 0.8867], ["O", "4e", 0.3123, 0.5278, 0.7021], ["S", "4e", 0.0455, 0.1483, 0.9374]]}}, "values": {"formation_energy_eV_per_atom": -0.651, "energy_above_hull_meV_per_atom": 178, "cohesive_energy_eV_per_atom": 4.73, "band_gap_eV": 3.88, "gap_is_direct": true, "least_direct_gap_eV": 3.88, "density_g_per_cm3": 2.08, "volume_Å3_per_atom": 9.7, "magnetic_order": "none", "covalent_groups_of_non_metals_per_formula_unit": {"C5H4NO4S": 2, "H2O": 2}, "dimensions_of_bonding": 0, "is_polar": false, "nearest_neighbours_Å": {"H–O": 0.97, "N–H": 1.03, "H–C": 1.08, "C–O": 1.28, "C–C": 1.36, "O–S": 1.45, "Zn–O": 2.05}, "neighbours": {"N": "1 H at 1.03 Å and 2 C at 1.34 and 1.35 Å (C–N–C 121°)", "H1, H2 and H4": "1 C at 1.08 Å", "H3": "1 O at 0.97 Å, facing 1 O at 1.87 Å (O–H···O 150°)", "H5": "1 O at 0.99 Å, facing 1 O at 1.69 Å (O–H···O 169°)", "H6": "1 N at 1.03 Å, facing 1 O at 1.76 Å (N–H···O 163°)", "Zn": "6 O (2 at 2.05 and 4 at 2.10 Å) [ZnO₆ octahedron]", "C1": "2 C at 1.37 and 1.43 Å (121° apart) and 1 S at 1.77 Å", "C2 and C3": "1 H at 1.08 Å, 1 N at 1.34 to 1.35 Å and 1 C at 1.36 to 1.37 Å (N–C–C 121°)", "C4": "1 O at 1.28 Å and 2 C at 1.43 Å", "C5": "1 H at 1.08 Å and 2 C at 1.36 and 1.43 Å (C–C–C 121°)", "O1 and O4": "1 S at 1.45 to 1.47 Å", "O2": "1 S at 1.47 Å and 1 Zn at 2.10 Å (S–O–Zn 122°)", "O3": "2 H at 0.97 and 0.99 Å (107° apart) and 1 Zn at 2.10 Å", "O5": "1 C at 1.28 Å and 1 Zn at 2.05 Å (C–O–Zn 133°)", "S": "3 O (1 at 1.45 and 2 at 1.47 Å) and 1 C at 1.77 Å"}, "lowest_mixture_of_other_formulas": [{"formula": "NH4HCO3", "space_group": "Pccn", "share_of_atoms": 0.54, "formation_energy_eV_per_atom": -0.965, "structure_is_from": "the Materials Project"}, {"formula": "C", "share_of_atoms": 0.176}, {"formula": "CO2", "space_group": "Pa-3", "share_of_atoms": 0.122, "formation_energy_eV_per_atom": -1.384, "structure_is_from": "the Materials Project"}, {"formula": "H2O", "space_group": "R-3", "share_of_atoms": 0.081, "formation_energy_eV_per_atom": -1.067, "structure_is_from": "the Materials Project"}, {"formula": "ZnS", "space_group": "F-43m", "share_of_atoms": 0.054, "formation_energy_eV_per_atom": -0.973, "structure_is_from": "the Materials Project"}, {"formula": "S", "share_of_atoms": 0.027}], "energy_above_that_mixture_meV_per_atom": 178}, "measured": ["Measured at an unlisted temperature: a = 4.926 Å, b = 20.953 Å, c = 7.444 Å and β = 98.94° (Zhu et al., Acta Crystallographica E, 2009; COD 2223658). The relaxed volume is 5.4% smaller. In the measured cell, the relaxed fractional coordinates put every atom but H within 0.21 Å of its measured place, and every H within 0.34 Å. A measured place of H is often rough, above all where it was found with X-rays, which hardly see H and put it too near the atom that it is bonded to."], "notes_on_the_results": {"notes": ["DFT reaches this structure both by itself and after a learned potential has taken the relaxation's first steps. No distortion of lower symmetry was looked for, except any that an order of spins or orbitals brings, so the crystal may be unstable against one.", "Its volume ends 5% smaller than in the measured structure from which it began. The calculation leaves out thermal and zero-point expansion.", "Through its 6 O, Zn shares corners with 2 S. Through its 3 O, S shares a corner with 1 Zn. That count leaves out N and C.", "The strongest bonds, judged by their lengths, form separate ZnC₁₀O₁₀N₂H₁₂S₂ groups, and the shortest contact between those is H–O at 1.69 Å. Between atoms other than H it is O–O at 2.67 Å.", "No moments survive from a start with parallel spins.", "The band gap is direct, at Γ. The valence bands are as high at a point near k = (0.08, 0, −0.27), to within 0.01 eV. Here k is in the reciprocal axes of the conventional cell."]}, "run_times": {"relaxation_and_ground_state": ["The learned potential PET-MAD, first guess at the structure, which DFT may not use (74 atoms): 42 s on 4 vCPUs (AMD EPYC).", "r²SCAN+rVV10 single point, 2 runs (74 atoms, 12 k-points, spin-polarised): 18 to 19 s each on 16 vCPUs (Intel Xeon).", "r²SCAN+rVV10 relaxation, 4 runs (74 atoms): from 24 s (16 k-points, 2 steps) to 39 s (72 k-points, 2 steps) on 16 vCPUs (Intel Xeon), summing to 2.2 min.", "r²SCAN+rVV10 single point with band energies, 2 runs (74 atoms, 16 k-points): 26 s (bands at 16 k-points) and 41 s (bands at 73 k-points) on 16 vCPUs (Intel Xeon).", "Together these used 65 vCPU-minutes."]}}